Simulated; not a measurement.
{"formula": "Sr2SnIrO6", "space_group": "P2_1/c", "property": "Mössbauer parameters", "of": {"nucleus": "193Ir"}, "method": {"name": "r²SCAN", "program": "dft", "known_error": "These runs use the DFT code's usual PAW data, as the ground state did."}, "notes": ["The hyperfine field rests on the calculated magnetic order, leaves out its orbital and dipolar parts, which can be as large, and isn't given as a value. It has hardly been tested at this nucleus, and may be several times off.", "Spin–orbit coupling is left out, which can move the gradients at and beside Sn and Ir. In our tests it moved some heavy elements' by next to nothing, and Bi's in Bi₂Se₃ by over half.", "The gradients are those of the magnetic state, whose order, uneven filling of the orbitals or slight distortion can give a site a gradient or an asymmetry that the structure's symmetry forbids.", "The gradient at Ir depends on how its open d shell is filled, which spin–orbit coupling, left out here, can change. In our tests on four salts of Fe with nearly degenerate d orbitals, the splittings were mostly 1.6 to 3 times too large.", "The remaining notes are on the crystal's structure and ground state.", "The magnetic orders were compared without spin–orbit coupling, which is strong on Ir, and can change which is lowest.", "r²SCAN can choose the wrong magnetic order, or give one to a crystal that really has none."], "caution": "The crystal's structure or ground state is in some doubt; see the notes after the results.", "values": {"sites": {"Ir": {"isomer_shift_mm_per_s": -1.39, "quadrupole_splitting_mm_per_s": -4.45, "Vzz_1e21_V_per_m2": -28.3, "asymmetry": 0.33, "Vzz_axis": "at 77° to its shortest bond (to O)", "contact_hyperfine_field_T": null}}}, "structure": {"cell": {"a": 5.648, "b": 5.691, "c": 9.754, "beta": 125.1}, "sites": [["Sr", "4e", 0.2568, 0.0312, 0.7506], ["Sn", "2a", 0, 0, 0], ["Ir", "2d", 0.5, 0, 0.5], ["O", "4e", 0.1877, 0.016, 0.2542], ["O", "4e", 0.2493, 0.7089, 0.033], ["O", "4e", 0.3231, 0.2111, 0.036]], "relaxed_in": "r²SCAN", "starting_structure": "a calculated one from the Alexandria database"}, "ground_state": {"method": "r²SCAN", "program": "dft", "energy_above_hull_meV_per_atom": 56, "magnetic_order": "antiferromagnetic"}, "notes_on_the_results": {"notes": ["The parameters are for atoms at rest. Velocities are for the γ ray of 73 keV. The splitting has the sign of eQVzz, for the ground level's tabulated quadrupole moment Q of +751 mb (Stone, IAEA, INDC(NDS)-0833, 2021).", "At Ir the calculation gives a contact hyperfine field of size 32.7 T.", "By Löwdin's projections in the DFT code, Ir's d orbitals hold 7.00 electrons, and dxy + dx²−y² − (dxz + dyz)/2 − dz² is −0.46, with z along the axis of Vzz. These counts move charge from anions to cations, so they compare only between sites with like neighbours, and to about 0.03 electron. A positive imbalance makes Vzz more positive, but uneven p orbitals, which aren't counted, often outweigh it.", "The isomer shift is against Ir metal, from the density at the nucleus by a straight line that is fitted to the measured shifts of 7 sites. So few sites make the known error itself unsure, and five of them are complex ions, which we calculated in salts of our own choice.", "The remaining notes are on the crystal's structure and ground state.", "Without a U, the gap in r²SCAN of a compound with moments on an open d shell can be several times too narrow.", "We don't give the band gap with spin–orbit coupling, which is in doubt."]}, "run_times": {"this_property": ["r²SCAN single point with electric field gradients (40 atoms, 80 k-points, spin-polarised): 40 s on 16 vCPUs (Intel Xeon).", "r²SCAN single point (40 atoms, 80 k-points, spin-polarised): 64 s on 16 vCPUs (AMD EPYC).", "Together these used 28 vCPU-minutes."]}}